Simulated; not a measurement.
{"formula": "WCo2Pt", "space_group": "I-4m2", "property": "magnetocrystalline anisotropy and orbital moments", "method": {"name": "r²SCAN with spin–orbit coupling, in the projected form, by second variation, summed by tetrahedra", "program": "dft", "known_error": "On 20 ferromagnetic metals in our tests, given their measured structures and orders, it had the measured easy direction for 16 and the anisotropy constant within a factor of two for 10, but another order can reverse its sign. r²SCAN has no unique form for spins that can tilt. On 60 random magnets with small cells, in the DFT code but with smearing, older PAW data and coarser k-meshes, the spin–orbit part in its multicollinear form, which we trust less, differed from the projected form's by a median of 21%, and had the other sign for 6. In the projected form, second variation came within 10% of self-consistent runs for 56 of the 58 of those that had both."}, "notes": ["With so heavy an element, second variation can be a third off a self-consistent result.", "The anisotropy is for 0 K, and includes the dipolar energy. We haven't tested the orbital moments against measurements.", "An element's sites are numbered as they come in the structure.", "The remaining notes are on the crystal's structure and ground state.", "r²SCAN puts the magnetic metals Cr, Fe and Co too low in energy beside many of their compounds, so one that has been made can seem unstable, most of all where that element is among its competing phases.", "r²SCAN can give a metal moments that are too large, or that the real one lacks, and can choose the wrong order."], "values": {"anisotropy_constant_MJ_per_m3": -3.97, "anisotropy_energy_meV_per_magnetic_atom": -0.64, "easy_plane_at_right_angles_to": "c", "direction_is_clear_of_the_k_point_error": true, "field_that_turns_it_out_of_the_plane_T": 17, "spin_magnetisation_T": 0.58, "orbital_moments_μB": {"spins along c": {"W": 0.067, "Co1": 0.109, "Co2": 0.044, "Pt": -0.002}, "spins along a": {"W": 0.008, "Co1": 0.07, "Co2": 0.062, "Pt": 0.017}}}, "structure": {"cell": {"a": 3.708, "c": 7.575}, "sites": [["W", "2a", 0, 0, 0], ["Co", "2b", 0, 0, 0.5], ["Co", "2c", 0, 0.5, 0.25], ["Pt", "2d", 0, 0.5, 0.75]], "relaxed_in": "r²SCAN", "starting_structure": "a calculated one from the Alexandria database"}, "ground_state": {"method": "r²SCAN", "program": "dft", "energy_above_hull_meV_per_atom": 77, "magnetic_order": "ferromagnetic"}, "notes_on_the_results": {"notes": ["Spin–orbit coupling is added to the collinear state by second variation. In r²SCAN the spin moments within atomic spheres are W −0.08, Co1 1.68, Co2 1.25 μB.", "The spins lie in the plane at right angles to c. Along c they cost 0.64 meV per magnetic atom more, so K = −3.97 MJ/m³, to within about 0.21 from the k-points and how they are summed.", "In meV per magnetic atom, the energy along a less that along c is made of −0.58 from spin–orbit coupling in second variation with smearing, −0.07 from removing the smearing and +0.01 from the dipolar fields between the atoms (without a sample's shape). Half the change in each element's spin–orbit energy is W −0.42, Co −0.02, Pt −0.13. That splits what two elements cause together equally between them, and would add up to the first part if second order were exact.", "Orbital moments are means over a site's atoms, projected on orthogonalised (Löwdin) atomic orbitals, in second variation, and positive where parallel to the atom's spin.", "As a magnet it has no easy axis, and so no magnetic hardness.", "The dipolar part is summed over the spin density of the run without spin–orbit coupling. It leaves out each atom's field on itself, taking an atom to be all the points that lie nearest to it. With touching spheres as the atoms, it would be +0.00 meV per magnetic atom, in place of +0.01.", "In its projected form, r²SCAN sees the spin density only along the direction that is being tested, so a tilt of the spins away from that direction has no exchange field.", "The finest k-mesh has 23,328 points. The directions' energies are summed on it by tetrahedra, which have no smearing but converge more slowly with the k-mesh. The density, the spin and orbital moments and the elements' shares have a Gaussian smearing of 0.1 eV. The PAW data and the cutoff, of 627 eV, are the defaults of the DFT code."]}, "run_times": {"this_property": ["r²SCAN single point (4 atoms, 864 k-points, spin-polarised): 17 s on 4 vCPUs (Intel Xeon).", "NumPy and SciPy, dipolar sum over the spin density: 1 s on 4 vCPUs (Intel Xeon).", "r²SCAN single point with force-theorem magnetic anisotropy, continued from the converged state, 2 runs (4 atoms, 864 k-points, spin-polarised): 2.2 min (6,912-point k-mesh for the non-self-consistent bands) and 4.7 min (23,328-point k-mesh for the non-self-consistent bands) on 4 vCPUs (Intel Xeon).", "Together these used 29 vCPU-minutes."]}}